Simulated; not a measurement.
{"formula": "HgScCl3", "space_group": "R-3", "property": "relaxed structure and formation energy", "method": {"name": "r²SCAN+rVV10", "program": "our DFT code", "known_error": "On layered crystals in our tests, it missed measured formation enthalpies by 0.08 eV per atom and volumes by 1.9% on average. Its competing phases and elements may have used any of our builds. Put on one zero, their energies agreed within 0.13 meV per atom in nine of ten, but about one magnetic run in fifty ended in another state."}, "notes": ["A learned potential took the relaxation's first steps, and DFT finished it. No distortion of lower symmetry was looked for, except any that an order of spins or orbitals brings, so the crystal may be unstable against one.", "The values with spin–orbit coupling rest on a further run, with no atom moved. All the others leave it out. In our tests on six compounds, our DFT code and VASP differed by 0.01 eV per atom on average in the coupling's effect on the formation energy.", "The hull is built from a list of measured and predicted phases of these elements, in the same method. Most of those were relaxed by a learned potential and then loosely by DFT, which in a few left the potential's cell as it was.", "In our tests the cohesive energies of 22 transition metals missed by 0.4 eV per atom on average, and a compound carries its elements' errors in proportion.", "Our list of phases has no other structure of this formula, so none was compared."], "caution": "Some of these results are doubtful; see the notes after them.", "values": {"formation_energy_eV_per_atom": -1.918, "energy_above_hull_meV_per_atom": 91, "cohesive_energy_eV_per_atom": 3.7, "band_gap_eV": 1.01, "gap_is_direct": false, "least_direct_gap_eV": 1.4, "density_g_per_cm3": 3.83, "volume_Å3_per_atom": 30.54, "magnetic_order": "none", "formation_energy_with_spin_orbit_eV_per_atom": -1.9, "band_gap_with_spin_orbit_eV": 1.02, "least_direct_gap_with_spin_orbit_eV": 1.41, "dimensions_of_bonding": 2, "is_polar": false, "nearest_neighbours_Å": {"Sc–Cl": 2.48, "Hg–Hg": 3.64}, "neighbours": {"Hg": "3 Hg at 3.64 Å", "Sc": "6 Cl at 2.48 Å [ScCl₆ octahedron, angles 86 to 94°]", "Cl": "2 Sc at 2.48 Å (94° apart)"}, "shortest_distances_of_other_pairs_Å": {"Sc–Sc": 3.64}, "lowest_mixture_of_other_formulas": [{"formula": "ScCl3", "space_group": "R-3", "share_of_atoms": 0.8, "formation_energy_eV_per_atom": -2.51, "structure_is_from": "the Materials Project"}, {"formula": "Hg", "share_of_atoms": 0.2}], "energy_above_that_mixture_meV_per_atom": 91}, "structure": {"cell": {"a": 6.301, "c": 26.644}, "sites": [["Hg", "6c", 0, 0, 0.1631], ["Sc", "6c", 0, 0, 0.3331], ["Cl", "18f", 0.0008, 0.3556, 0.0534]], "relaxed_in": "r²SCAN+rVV10", "before_relaxation": {"source": "a calculated one from the Alexandria database", "space_group": "R-3", "cell": {"a": 6.455, "c": 30.196}, "sites": [["Hg", "6c", 0, 0, 0.1636], ["Sc", "6c", 0, 0, 0.3333], ["Cl", "18f", 0, 0.3657, 0.0474]]}}, "notes_on_the_results": {"notes": ["Through its 6 Cl, Sc shares edges with 3 Sc. That count leaves out Hg.", "The strongest bonds, judged by their lengths, form layers and single Hg atoms, and the shortest contact between those is Hg–Hg at 3.64 Å. That joins two of one kind of part, and not parts of different kinds.", "The formation energy is relative to solid Hg, hcp Sc (ferromagnetic in r²SCAN+rVV10, unlike the real metal; the moments lower that metal by about 40 meV per Sc atom) and Cl₂ molecules.", "No moments survive from a start with parallel spins.", "The band gap is indirect, from Γ to the zone-boundary point k = (0.5, 0, 0.5). The least direct gap lies at Γ. Here k is in the reciprocal axes of the conventional cell.", "At its size, the gap in r²SCAN+rVV10 is typically 20 to 40% too narrow, by our tests, and can be under half the real one."]}, "run_times": {"relaxation_and_ground_state": ["The learned potential PET-MAD, first guess at the structure, which DFT may not use (10 atoms): 19 s on 4 vCPUs (AMD EPYC).", "Our DFT code, r²SCAN+rVV10 single point, 2 runs (10 atoms): 4 s (25 k-points) and 12 s (32 k-points, spin-polarised) on 4 vCPUs (AMD EPYC).", "Our DFT code, r²SCAN+rVV10 relaxation (10 atoms, 32 k-points, 7 steps): 12 s on 4 vCPUs (AMD EPYC).", "Our DFT code, r²SCAN+rVV10 relaxation (10 atoms, 196 k-points, 2 steps): 7 s on 16 vCPUs (Intel Xeon).", "Our DFT code, r²SCAN+rVV10 single point with band energies (10 atoms, 32 k-points, bands at 51 k-points): 4 s on 16 vCPUs (AMD EPYC).", "Our DFT code, r²SCAN+rVV10 single point with band energies (10 atoms, 32 k-points, bands at 25 k-points): 8 s on 4 vCPUs (AMD EPYC).", "Our DFT code, r²SCAN+rVV10+SOC single point with band energies (10 atoms, 25 k-points, bands at 8 k-points): 4 s on 16 vCPUs (AMD EPYC).", "Together these used 7.7 vCPU-minutes."]}}